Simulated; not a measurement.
{"material": "amorphous Ge₂₁Te₄₅S₃₄", "family": "selector and phase-change alloys", "design": {"base": "Te", "second": "Ge", "second_percent": 21, "third": "S", "third_percent": 34, "fourth": null, "fourth_percent": 0}, "nominal_atomic_percent": {"Ge": 21.0, "S": 34.0, "Te": 45.0}, "method": "One cell of this glass, which learned potentials quenched from the melt and DFT then relaxed. One cell's values scatter about the glass's. The melts were cooled under a load, which was chosen to bring six trial glasses near their measured densities. So fast a quench leaves more disorder than a real glass has, and the composition may really crystallise or unmix. VASP then calculated the cells in r²SCAN+rVV10 at one k-point, without spin. A cell counts as relaxed if no force is over 0.15 eV/Å. A learned potential proposes how the ions follow a strain or a field, and directions in which it slides are pinned. That can leave one cell's modulus a fifth too high. The moduli are Voigt's averages, an upper bound. Neighbours are counted within 0.4 Å of the sum of their covalent radii but not across four-membered rings, and their means are over the atoms. The mean bond length averages each kind of bond's median. The formation energy is from the elements' crystals and molecules, whose runs had their own cutoff and k-meshes, with no correction. The electrons' responses are plain r²SCAN's. The spectrum is of independent electrons on a finer mesh, with the empty bands raised by HSE06's shift. Tauc's line is fitted where α is 100,000 to 400,000 per cm. The index is at 1550 nm, from that spectrum alone. The index leaves out the defects' absorption, below the Tauc gap or under 0.25 eV in r²SCAN. A nearly gapless cell's index can be a fifth from the others'.", "check_against_measurements": {"summary": "Against measurements on chalcogenide films and glasses, this method's mean error, and its root-mean-square error in a change, were: density 3% low and 4% (32 cases, and 1 with no value); Young's modulus 14% low and 20% (32 cases); index 7% high and 11% (18 cases); dielectric constant κ 4% high and 24% (8 cases, and 2 with no value); Tauc gap 22% low and 29% (27 cases). Over amorphous materials of all sorts, they were 1% high and 2% for 50 bond lengths, and 1% high and 13% for 53 coordination numbers. Between like materials the Tauc gap did no better than predicting no change. There were too few cases to judge dielectric constant κ. No formation energy or thermal conductivity was compared.", "properties": {"density": {"bar": "met", "least_change_taken_as_resolved": "10%"}, "Young's modulus": {"bar": "missed, with an error in a change of 20%, against a bar of 13% and 44% for predicting no change", "least_change_taken_as_resolved": "22%"}, "refractive index": {"bar": "missed, with an error in a change of 11%, against a bar of 3.5% and 22% for predicting no change", "least_change_taken_as_resolved": "13%"}, "mean bond length": {"bar": "missed, with an error in a change of 2.7% among films, against a bar of 2% and 22% for predicting no change", "least_change_taken_as_resolved": "4%"}, "mean coordination number": {"bar": "missed, with an error in a change of 13% (15% among films), against a bar of 10% and 69% for predicting no change", "least_change_taken_as_resolved": "17%"}}, "failed": {"Tauc gap, between like materials": "an error in a change of 29%, against a bar of 9% and 24% for predicting no change"}}, "atoms_in_the_cell": {"Ge": 21, "S": 34, "Te": 45}, "density_g_per_cm3": 4.46, "youngs_modulus_gpa": 22.611, "mean_coordination": 2.54, "mean_bond_length_angstrom": 2.497, "formation_energy_ev_per_atom": -0.096, "refractive_index": 3.669, "tauc_gap_ev": 0.689, "bulk_modulus_gpa": 16.965, "shear_modulus_gpa": 8.847, "hse06_gap_between_levels_at_gamma_ev": 0.776, "failures": ["It gave no response to a field. Its ε∞ was very uneven or far too large, as a level in the gap can make it, and is left out."], "structure_from_the_learned_potential": {"cubic_cell_side_angstrom": 14.455, "positions_angstrom": {"Ge": [[13.21, 2.597, 6.896], [1.913, 9.066, 8.862], [6.081, 5.978, 9.071], [13.189, 8.018, 2.488], [2.131, 2.145, 6.527], [1.394, 7.624, 4.502], [14.006, 10.702, 8.087], [11.303, 5.12, 2.356], [5.529, 9.219, 10.844], [11.635, 13.008, 8.861], [8.549, 12.319, 7.329], [10.709, 4.608, 5.759], [0.83, 10.593, 2.353], [2.789, 4.895, 4.433], [8.956, 0.667, 9.294], [9.11, 0.327, 0.671], [14.346, 13.867, 6.724], [11.239, 4.335, 9.145], [8.927, 3.757, 0.318], [8.041, 3.375, 11.083], [9.724, 2.351, 3.368]], "S": [[10.139, 4.255, 11.087], [13.298, 5.888, 1.872], [1.672, 2.939, 4.476], [14.429, 8.51, 7.855], [13.659, 8.017, 4.672], [1.915, 6.184, 2.827], [13.633, 14.088, 8.808], [0.654, 2.83, 8.053], [2.068, 14.354, 6.553], [0.35, 8.781, 1.133], [2.194, 6.269, 6.136], [8.84, 10.168, 8.028], [10.579, 13.871, 10.541], [8.067, 3.463, 2.359], [13.195, 0.865, 5.458], [9.543, 2.693, 5.558], [10.538, 13.291, 6.913], [9.579, 0.201, 2.892], [7.896, 1.207, 11.326], [7.037, 3.912, 9.173], [11.746, 2.984, 2.688], [10.227, 6.048, 4.114], [7.432, 13.298, 8.941], [11.586, 2.276, 8.38], [10.264, 5.539, 0.438], [12.078, 10.833, 9.15], [10.092, 5.574, 7.678], [1.363, 11.196, 9.293], [6.959, 0.678, 0.177], [10.145, 2.016, 14.108], [6.739, 7.205, 10.805], [12.942, 4.476, 5.771], [13.429, 8.608, 11.761], [14.044, 11.766, 6.092]], "Te": [[9.516, 8.417, 11.692], [4.098, 13.744, 12.155], [2.669, 7.947, 11.136], [7.326, 7.581, 1.086], [6.598, 6.147, 6.529], [2.6, 10.421, 12.729], [14.185, 12.552, 12.146], [10.079, 12.62, 14.192], [0.616, 14.011, 2.848], [4.009, 8.819, 7.336], [3.914, 2.958, 1.09], [0.983, 5.719, 13.281], [4.322, 1.026, 9.621], [7.464, 12.478, 4.977], [3.621, 3.359, 11.447], [7.598, 11.308, 13.808], [10.896, 10.593, 4.625], [5.869, 13.285, 1.225], [8.153, 10.756, 11.054], [5.044, 9.332, 13.529], [9.139, 8.811, 6.057], [13.247, 2.156, 11.988], [2.603, 1.337, 13.636], [1.695, 14.13, 10.836], [13.06, 12.065, 2.501], [6.569, 8.525, 4.764], [4.828, 7.234, 2.242], [4.135, 0.478, 2.89], [4.911, 12.802, 5.961], [5.606, 1.83, 4.781], [2.466, 9.957, 4.31], [12.47, 6.42, 12.171], [0.085, 3.27, 14.2], [5.035, 11.201, 8.249], [10.906, 9.273, 2.197], [4.434, 2.92, 7.405], [7.072, 4.528, 13.199], [11.643, 9.592, 13.079], [7.45, 10.026, 2.395], [3.496, 5.426, 9.443], [3.73, 5.32, 13.72], [13.586, 5.139, 10.012], [5.273, 4.624, 3.631], [2.113, 12.436, 1.048], [13.116, 0.03, 13.78]]}}, "structure_relaxed_by_dft": {"cubic_cell_side_angstrom": 14.599, "positions_angstrom": {"Ge": [[13.337, 2.622, 7.021], [1.904, 9.074, 8.789], [6.11, 6.174, 8.906], [13.271, 8.018, 2.363], [2.173, 2.221, 6.703], [1.338, 7.623, 4.37], [14.244, 10.827, 7.993], [11.333, 5.125, 2.307], [6.055, 9.582, 10.93], [11.852, 13.063, 8.912], [8.689, 12.304, 7.751], [10.847, 4.656, 5.762], [0.832, 10.614, 2.098], [2.748, 4.901, 4.473], [9.196, 0.629, 9.36], [9.053, 0.296, 0.799], [14.548, 14.058, 6.781], [11.394, 4.516, 9.185], [8.882, 3.719, 0.311], [8.244, 3.587, 11.07], [9.732, 2.398, 3.391]], "S": [[10.274, 4.615, 11.122], [13.284, 5.914, 1.618], [1.573, 2.981, 4.675], [0.012, 8.643, 7.629], [13.735, 8.024, 4.544], [1.746, 6.039, 2.811], [13.807, 14.212, 8.873], [0.624, 2.847, 8.208], [2.137, 14.558, 6.753], [0.297, 8.726, 0.968], [2.234, 6.449, 6.077], [9.112, 10.331, 8.761], [10.791, 13.867, 10.64], [8.049, 3.491, 2.385], [13.363, 0.918, 5.564], [9.622, 2.764, 5.587], [10.613, 13.304, 7.047], [9.508, 0.222, 3.017], [8.163, 1.413, 11.321], [7.123, 4.127, 9.2], [11.765, 2.984, 2.675], [10.392, 6.104, 4.103], [7.527, 13.489, 9.209], [11.68, 2.395, 8.512], [10.176, 5.535, 0.432], [12.341, 10.882, 9.11], [10.202, 5.664, 7.66], [1.451, 11.222, 9.257], [6.919, 0.633, 0.228], [10.115, 1.954, 14.324], [7.023, 7.568, 10.397], [13.077, 4.48, 5.82], [13.498, 8.743, 11.671], [14.274, 11.975, 6.05]], "Te": [[9.641, 8.681, 12.187], [4.043, 14.257, 12.597], [2.463, 7.712, 10.925], [7.292, 7.501, 1.555], [6.728, 6.307, 6.324], [2.651, 10.51, 13.057], [0.016, 12.412, 12.085], [10.013, 12.716, 14.442], [0.808, 13.881, 3.04], [4.127, 8.985, 7.415], [3.934, 3.184, 1.388], [1.312, 5.678, 13.614], [4.303, 1.501, 10.217], [7.595, 12.28, 5.344], [3.027, 3.625, 11.774], [7.511, 11.328, 14.324], [11.115, 10.757, 4.424], [5.638, 13.429, 1.184], [8.455, 11.015, 11.125], [5.116, 9.231, 13.457], [9.805, 9.038, 6.185], [13.126, 1.72, 12.11], [2.265, 1.682, 13.892], [1.881, 14.238, 10.865], [13.326, 12.181, 2.31], [7.079, 9.029, 5.653], [4.526, 7.612, 1.849], [3.805, 0.541, 2.667], [5.06, 13.161, 5.907], [5.305, 1.225, 4.899], [2.39, 9.975, 4.131], [13.087, 6.429, 12.277], [14.185, 3.275, 14.146], [5.082, 11.03, 8.949], [10.963, 9.224, 2.128], [4.469, 2.993, 7.618], [7.087, 4.489, 13.218], [11.947, 9.634, 13.314], [7.358, 10.114, 2.33], [3.503, 5.564, 9.328], [4.066, 5.816, 14.312], [13.791, 5.341, 9.884], [5.194, 4.338, 3.788], [2.361, 12.249, 0.776], [13.407, 14.21, 13.838]]}}, "run_times": ["melt and quench on a learned NEP in LAMMPS, and an anneal on PET-MAD-S 1.6, 6 runs (100 atoms): 2,060 to 2,204 s each on 4 vCPUs (AMD EPYC).", "r²SCAN+rVV10 relaxation in VASP, 6 runs (100 atoms): 733 to 1,807 s each on 16 vCPUs (AMD EPYC, Intel Xeon).", "r²SCAN response to a field in VASP, 3 runs (100 atoms): 1,658 to 3,695 s each on 16 vCPUs (AMD EPYC, Intel Xeon).", "r²SCAN+rVV10 force constants in VASP, 3 runs (100 atoms): 569 to 892 s each on 16 vCPUs (AMD EPYC, Intel Xeon).", "r²SCAN+rVV10 elastic constants in VASP, 6 runs (100 atoms): 828 to 1,270 s each on 16 vCPUs (AMD EPYC, Intel Xeon).", "HSE06 levels in VASP, 4 runs (100 atoms): 163 to 213 s each on 16 vCPUs (AMD EPYC, Intel Xeon).", "r²SCAN optical spectrum in VASP, 4 runs (100 atoms): 552 to 891 s each on 16 vCPUs (AMD EPYC, Intel Xeon).", "r²SCAN response to a field in VASP, with no result: 175 s on 16 vCPUs (AMD EPYC)."]}